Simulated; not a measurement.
{"formula": "CaMg3Ni8", "space_group": "R3m", "property": "magnetic moments under pressure", "method": {"name": "r²SCAN, from cells of slightly less and more volume with the shape and atoms relaxed, at 0 K", "program": "dft", "known_error": "In our tests of r²SCAN on three strongly magnetic metals, the net moment's fall with pressure was within 12% of the measured one in two of them, but three times too small in YFe₂, and in 29 crystals whose d ln m/d ln V was 1 or more, another meta-GGA found no magnetic order in half, and typically differed by a factor of two in the rest."}, "caution": "The crystal's structure or ground state is in some doubt; see the notes after the results.", "structure": {"cell": {"a": 4.837, "c": 23.794}, "sites": [["Ca", "3a", 0, 0, 0], ["Mg", "3a", 0, 0, 0.1274], ["Mg", "3a", 0, 0, 0.499], ["Mg", "3a", 0, 0, 0.6204], ["Ni", "3a", 0, 0, 0.3118], ["Ni", "3a", 0, 0, 0.8124], ["Ni", "9b", 0.1657, 0.8343, 0.398], ["Ni", "9b", 0.1685, 0.8315, 0.8936]], "relaxed_in": "r²SCAN", "starting_structure": "a calculated one, made by putting other elements into a structure from the Materials Project or the Crystallography Open Database and relaxing it with the learned potential PET-OMat"}, "values": {"log_moment_slope_with_log_volume": 2.78, "hydrostatic_bulk_modulus_GPa": 124}, "ground_state": {"method": "r²SCAN", "program": "dft", "energy_above_hull_meV_per_atom": 11, "magnetic_order": "ferromagnetic", "kind_of_order_is_decided_in_this_method": false}, "notes_on_the_results": {"notes": ["With 2% less and more volume (steps of 0.02 in ln V), and the shape and atoms relaxed, in the same magnetic order, the pressure changes by +2.59 and −2.37 GPa, which is a bulk modulus of 124 GPa. Each 1% of volume changes a by 0.33% and c by 0.35%.", "The integral of the spin density's size, which is 0.27 μB per atom, changes by −5.77% when squeezed and by +5.35% when stretched, so d ln m/d ln V is 2.78. The net moment changes by −0.132 and +0.121 μB per formula unit.", "The remaining notes are on the crystal's structure and ground state.", "The magnetic order is undecided, since the lowest states are too close to rank with confidence. DFT often gives a metal weak moments that the real one lacks, so this one's may not be real."]}, "run_times": {"this_property": ["r²SCAN relaxation in a fixed cell, 5 runs (12 atoms, 500 k-points, spin-polarised): from 24 s (1 step) to 41 s (3 steps) on 16 vCPUs (AMD EPYC), summing to 2.8 min."]}}